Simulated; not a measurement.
{"formula": "CaGaNpCl6", "space_group": "P-31c", "property": "effective masses", "method": {"name": "r²SCAN+rVV10 without spin–orbit coupling or phonons, as the bare bands' conductivity masses, averaged over each edge's carriers at 300 K", "program": "The DFT code and BoltzTraP2 26.3.1"}, "notes": ["A carrier's mass is the harmonic mean over directions.", "The distance to the next band is the least at one k-point, among the states within 0.1 eV of the edge.", "A density-of-states mass is that of one band with both spins which would hold as many carriers.", "The moments are held in their order, which a real crystal may have lost at 300 K. Another order, even of nearly the same energy, can halve or double a heavy mass.", "Values are capped at 50 mₑ. A heavier mass is only rough, and the interpolation's noise can make it far too light.", "In reality an actinide's 5f bands are much changed by spin–orbit coupling and by correlation, which are left out, so the figures for any edge that is made of them are only a rough guide.", "Coordinates of k are in the reciprocal axes of the conventional cell.", "The remaining notes are on the crystal's structure and ground state.", "A partly filled 5f shell has several states in r²SCAN, and a calculation can end in one that is up to 0.1 eV per atom above the lowest, with another gap and another ranking of the magnetic orders.", "The ground state's moments on neptunium are the spins alone, without the orbital moments that spin–orbit coupling brings. The real moments on neptunium, and their order, may be quite different, or they may vanish.", "r²SCAN puts the filled 5f levels of neptunium too high and the empty ones too low, so the real gap may be much wider than r²SCAN's, as it was by 1.5 to 2 eV in our tests of three dioxides.", "With spin–orbit coupling a gap in r²SCAN+rVV10 is usually too narrow, so it needn't be nearer the real one than the gap without.", "r²SCAN+rVV10 can choose the wrong magnetic order, or give one to a crystal that really has none."], "caution": "Some of these results are doubtful; see the notes after them.", "values": {"electron_mass_mₑ": "over 50", "electron_masses_by_direction_mₑ": {"in the ab plane": "over 50", "along c": "over 50"}, "electron_density_of_states_mass_mₑ": 32, "effective_density_of_conduction_states_at_300_K_per_cm3": 4.6e+21, "conduction_bottom_at": "near k = (0.5, −0.25, 0.34)", "distance_to_the_next_conduction_band_of_its_spin_eV": 0.0, "distance_to_the_conduction_bottom_of_the_other_spin_eV": 0.82, "hole_mass_mₑ": 44, "hole_masses_by_direction_mₑ": {"in the ab plane": 48, "along c": 38}, "hole_density_of_states_mass_mₑ": 15, "effective_density_of_valence_states_at_300_K_per_cm3": 1.5e+21, "valence_top_at": "near k = (0.17, 0.06, 0)", "distance_to_the_next_valence_band_of_its_spin_eV": 0.0, "distance_to_the_valence_top_of_the_other_spin_eV": 1.22}, "structure": {"cell": {"a": 7.163, "c": 12.128}, "sites": [["Ca", "2c", "1/3", "2/3", 0.25], ["Ga", "2b", 0, 0, 0], ["Np", "2d", "2/3", "1/3", 0.25], ["Cl", "12i", -0.0028, 0.3554, 0.6286]], "relaxed_in": "r²SCAN+rVV10", "starting_structure": "a calculated one from the Alexandria database"}, "ground_state": {"method": "r²SCAN+rVV10", "program": "dft", "energy_above_hull_meV_per_atom": 122, "magnetic_order": "ferromagnetic", "kind_of_order_is_decided_in_this_method": false}, "notes_on_the_results": {"notes": ["The conduction band comes within 0.02 eV of its bottom at a point near k = (0.17, 0.06, 0) too.", "Electrons, whose edge lies at a point near k = (0.5, −0.25, 0.34): 330 mₑ in the ab plane and 300 along c, with a harmonic mean of 320. Their band comes within 0.02 eV of that edge at a point near k = (0.17, 0.06, 0), where the gap counts as direct. Their density-of-states mass, that of one band with both spins which would hold as many carriers as all their valleys do, is 32.0 mₑ. At the edge's own wavevector, the next band of its spin lies 0.01 eV higher. Among the states within 0.1 eV of the edge, that vertical distance falls to zero. The other spin's edge lies about 0.82 eV higher.", "The gap of these bands, 1.97 eV, is well under HSE06's, 3.85, so their edges may be other states than the real ones, or have other shapes.", "A check of the slopes at some points suggests that the interpolation makes the electrons about 11% too heavy.", "The remaining notes are on the crystal's structure and ground state.", "The magnetic order is undecided, since the lowest states are too close to rank with confidence. The spins lie 7.2 Å or more apart and hardly couple, so they would be paramagnetic at all but the lowest temperatures."], "on_the_method": {"known_error": "We have no test on magnets or on bands as narrow as its electrons' and holes', whose masses depend strongly on the functional, and whose real carriers often hop as small polarons."}}, "run_times": {"this_property": ["r²SCAN+rVV10 single point with band energies, 5 runs (18 atoms, 75 k-points, spin-polarised): from 41 s (bands at 2 k-points) to 4.8 min (bands at 320 k-points) on 16 vCPUs (Intel Xeon), summing to 11 min.", "BoltzTraP2, band interpolation and Boltzmann transport (18 atoms, 14 bands, 27 irreducible k-points): 3 s on 4 vCPUs (AMD EPYC).", "Together these used 3.0 vCPU-hours."]}}